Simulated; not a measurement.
{"formula": "Hf3ZrAu2", "space_group": "P4mm", "property": "Mössbauer parameters", "of": {"nucleus": "197Au"}, "method": {"name": "r²SCAN", "program": "dft", "known_error": "Those of linear gold(I) were 11 to 38% too small, and those of square-planar gold(III) up to 1.9 mm/s off, most of all where the measured one is near zero."}, "notes": ["Spin–orbit coupling is left out, which can move the gradients at and beside Hf and Au. In our tests it moved some heavy elements' by next to nothing, and Bi's in Bi₂Se₃ by over half.", "The line was fitted to shifts from −1.47 to +2.45 mm/s, so one outside that range may be further off."], "values": {"sites": {"Au1": {"isomer_shift_mm_per_s": null, "quadrupole_splitting_mm_per_s": -2.5, "Vzz_1e21_V_per_m2": -23.6, "asymmetry": 0, "Vzz_axis": "along c"}, "Au2": {"isomer_shift_mm_per_s": null, "quadrupole_splitting_mm_per_s": -2.52, "Vzz_1e21_V_per_m2": -23.7, "asymmetry": 0, "Vzz_axis": "along c"}}}, "structure": {"cell": {"a": 3.244, "c": 11.699}, "sites": [["Hf", "1a", 0, 0, 0], ["Hf", "1a", 0, 0, 0.3208], ["Hf", "1b", 0.5, 0.5, 0.4958], ["Zr", "1b", 0.5, 0.5, 0.8207], ["Au", "1a", 0, 0, 0.6504], ["Au", "1b", 0.5, 0.5, 0.1587]], "relaxed_in": "r²SCAN", "starting_structure": "a calculated one from the Open Quantum Materials Database"}, "ground_state": {"method": "r²SCAN", "program": "dft", "energy_above_hull_meV_per_atom": 1, "magnetic_order": "none"}, "notes_on_the_results": {"notes": ["The parameters are for atoms at rest. Velocities are for the γ ray of 77.3 keV. The splitting has the sign of eQVzz, for the ground level's tabulated quadrupole moment Q of +547 mb (Stone, IAEA, INDC(NDS)-0833, 2021). A site's number counts its element's sites in the structure's order.", "At Au1 the isomer shift comes out as +5.39 mm/s.", "At Au2 the isomer shift comes out as +5.40 mm/s.", "By Löwdin's projections in the DFT code, Au1's d orbitals hold 9.56 electrons, and dxy + dx²−y² − (dxz + dyz)/2 − dz² is 0.00, with z along the axis of Vzz; Au2's d orbitals hold 9.54 electrons, and dxy + dx²−y² − (dxz + dyz)/2 − dz² is 0.00, with z along the axis of Vzz. These counts move charge from anions to cations, so they compare only between sites with like neighbours, and to about 0.03 electron. A positive imbalance makes Vzz more positive, but uneven p orbitals, which aren't counted, often outweigh it.", "The isomer shift is against a source in Pt, from the density at the nucleus by a straight line that is fitted to the measured shifts of 12 sites. It misses those by nearly a fifth of their range, so the shift isn't given as a value."]}, "run_times": {"this_property": ["r²SCAN single point with electric field gradients (6 atoms, 3,240 k-points): 4.3 min on 4 vCPUs (Intel Xeon).", "r²SCAN single point with electric field gradients on a coarser k-mesh as a check (6 atoms, 1,536 k-points): 54 s on 4 vCPUs (Intel Xeon).", "r²SCAN single point (6 atoms, 726 k-points): 37 s on 4 vCPUs (AMD EPYC).", "Together these used 23 vCPU-minutes."]}}